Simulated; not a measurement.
{"formula": "CoSn(PO4)2", "space_group": "P2_1/m", "property": "band gap and magnetic moments under pressure", "method": {"name": "r²SCAN+U (U = 2.3 eV on Co), from cells of slightly less and more volume with the shape and atoms relaxed, at 0 K", "program": "dft", "known_error": "In our tests of r²SCAN on nine mostly stiff crystals without moments, the gap's dE/d ln V was on average 1.0 eV from the measured one and its dE/dP 7 meV per GPa, though a soft crystal's error per GPa can be many times that, and those tests say nothing of a magnet's slopes."}, "notes": ["The slopes leave out spin–orbit coupling, which can change them.", "The remaining notes are on the crystal's structure and ground state.", "In our tests on oxides, the gap in r²SCAN with a U missed measured ones by 0.5 eV on average, and was about as often too wide as too narrow.", "r²SCAN+U can choose the wrong magnetic order, or give one to a crystal that really has none."], "caution": "Some of these results are doubtful; see the notes after them.", "values": {"gap_slope_with_pressure_meV_per_GPa": 17.9, "gap_slope_with_log_volume_eV": -0.9, "least_direct_gap_slope_with_log_volume_eV": -1.0, "log_moment_slope_with_log_volume": 0.0, "hydrostatic_bulk_modulus_GPa": 50.3}, "structure": {"cell": {"a": 4.89, "b": 5.892, "c": 9.903, "beta": 90.52}, "sites": [["Co", "2e", 0.0776, 0.25, 0.2202], ["Sn", "2e", 0.4354, 0.25, 0.7217], ["P", "2e", 0.6127, 0.25, 0.4095], ["P", "2e", 0.872, 0.25, 0.9094], ["O", "2e", 0.1776, 0.25, 0.8771], ["O", "2e", 0.3097, 0.25, 0.3879], ["O", "2e", 0.6851, 0.25, 0.561], ["O", "2e", 0.8334, 0.25, 0.0587], ["O", "4f", 0.28, 0.5494, 0.1655], ["O", "4f", 0.241, 0.5436, 0.6595]], "relaxed_in": "r²SCAN+U (U = 2.3 eV on Co)", "starting_structure": "a calculated one from the Materials Project"}, "ground_state": {"method": "r²SCAN+U", "program": "dft", "energy_above_hull_meV_per_atom": 34, "band_gap_eV": 2.7, "band_gap_with_spin_orbit_eV": 2.7, "magnetic_order": "antiferromagnetic"}, "notes_on_the_results": {"notes": ["With 2% less and more volume (steps of 0.02 in ln V), and the shape and atoms relaxed, in the same magnetic order, the pressure changes by +1.04 and −0.97 GPa, which is a bulk modulus of 50.3 GPa. Each 1% of volume changes a by 0.30%, b by 0.32% and c by 0.38%, and the angles too.", "The r²SCAN+U gap changes by +17 meV when squeezed and by −19 meV when stretched, so dE/d ln V is −0.90 eV and dE/dP is 17.9 meV per GPa.", "The least direct gap changes by +19 meV when squeezed and by −21 meV when stretched, so its dE/d ln V is −1.00 eV and its dE/dP is 20.0 meV per GPa.", "The integral of the spin density's size, which is 0.25 μB per atom, changes by 0.00% when squeezed and by 0.00% when stretched, so d ln m/d ln V is 0.00.", "A slope of under 1 eV in the volume is within the method's error, so even its sign is unsure."]}, "run_times": {"this_property": ["r²SCAN+U relaxation in a fixed cell, 9 runs (48 atoms, 64 k-points, spin-polarised): from 91 s (2 steps) to 4.2 min (6 steps) on 16 vCPUs (AMD EPYC), summing to 29 min.", "r²SCAN+U single point with band energies, 3 runs (48 atoms, 64 k-points, bands at 34 k-points, spin-polarised): 63 to 84 s each on 16 vCPUs (AMD EPYC), summing to 3.7 min.", "Together these used 8.7 vCPU-hours."]}}